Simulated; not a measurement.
{"formula": "AcBi3S6", "space_group": "P2_1/m", "property": "point defect", "of": {"defect": "Zr on Ac's site"}, "method": {"name": "HSE06 supercell at one k-point, with the atoms held where r²SCAN+rVV10 left them after a search in PBEsol, and corrected for its size", "program": "VASP 6.6.1, with our DFT code for the band gap and the permittivities, and pydefect 0.10.1 for the correction", "known_error": "Twenty donors' levels were 0.13 eV from measured ones on average, but the eight deeper than 0.1 eV were 0.3 off and the worst 1.2."}, "notes": ["Charges from +2 to −1 were calculated, in a supercell of 60 atoms whose images lie 11.6 Å apart. There, at one mean-value k-point, away from Γ, VASP relaxed twelve defect structures with PBEsol, and then, with r²SCAN+rVV10, the best at each charge that the defect held. A relaxation stops, often at its first step in the second functional, once it is predicted to gain under 4 meV more in the first or 8 meV in the second, and that gain is counted. One that runs out of steps may have up to 50 meV left. The size correction (after Kumagai and Oba) uses a static permittivity of 22 to 51 by axis.", "Only the nearest neighbours are listed, so longer bonds may be left out.", "A shallow level's depth isn't the hybrid's own, since the model takes its mass and permittivity from the study in r²SCAN.", "The remaining notes are on the crystal's structure and ground state.", "Without spin–orbit coupling, the gap in r²SCAN+rVV10 of a compound of Pb, Bi or Po can be far wider than the real one, as it is in PbTe and Bi₂Te₃.", "With spin–orbit coupling a gap in r²SCAN+rVV10 is usually too narrow, so it needn't be nearer the real one than the gap without."], "caution": "Some of these results are doubtful; see the notes after them.", "values": {"host_band_gap_eV": 2.04, "stable_charges": [1, 0], "transition_levels": [{"charges": "+1/0", "above_valence_band_eV": 2.04, "below_conduction_band_eV": 0.0, "kind": "shallow donor"}]}, "structure": {"cell": {"a": 11.604, "b": 4.088, "c": 11.766, "beta": 107.63}, "sites": [["Bi", "2e", 0.0551, 0.25, 0.1645], ["Bi", "2e", 0.3445, 0.25, 0.9042], ["Bi", "2e", 0.814, 0.25, 0.5206], ["Ac", "2e", 0.4545, 0.25, 0.3059], ["S", "2e", 0.0256, 0.25, 0.3835], ["S", "2e", 0.0996, 0.25, 0.9259], ["S", "2e", 0.3816, 0.25, 0.5353], ["S", "2e", 0.5745, 0.25, 0.8969], ["S", "2e", 0.6994, 0.25, 0.2486], ["S", "2e", 0.7572, 0.25, 0.7247]], "relaxed_in": "r²SCAN+rVV10", "starting_structure": "a calculated one from the Open Quantum Materials Database"}, "ground_state": {"method": "r²SCAN+rVV10", "program": "our DFT code", "energy_above_hull_meV_per_atom": 0, "magnetic_order": "none"}, "notes_on_the_results": {"notes": ["VASP then ran HSE06 on three of the defect's structures and on the perfect cell, with the atoms held. Those are the states that were stable in r²SCAN or might become so, with any other spin that lay lowest in PBEsol but that neither of the two could hold, and the hybrid hasn't tested any other charge. The valence-band top is the perfect cell's highest level, moved by r²SCAN's step from its k-point to the true top, and the gap of 2.0 eV is HSE06's by our DFT code. These values leave out spin–orbit coupling, which narrows the ground state's gap by 0.62 eV.", "A carrier is widely spread in the hybrid. In so small a cell its exchange with itself and the size correction then make its level too deep, so that isn't settled.", "A charge of +2 isn't counted, since its last carriers are probably the band's own, which only so small a cell holds near the defect.", "As the Fermi level rises through the gap, the defect's charge seems to go from +2 to +1, then 0. (+2/+1) isn't settled, and came out 0.01 eV above the valence-band top and 2.03 eV below the conduction-band bottom. (+1/0) is shallow: no deeper state of its electron was found, and a hydrogen-like model with a calculated band mass of 0.44 free-electron masses binds it by under 0.01 eV. No negative state was found to be stable in the gap.", "Counting from the valence-band top, the study from r²SCAN+rVV10's energies, in the same gap, has (+1/0) shallow, under 0.01 eV from the conduction-band bottom by a hydrogen-like model.", "At a charge of +1, it has 8 S at 2.62 to 2.88 Å, where Ac had 8 S at 3.02 to 3.13 Å. At a charge of +2, with one unpaired electron, it has 8 S at 2.61 to 2.87 Å, where Ac had 8 S at 3.02 to 3.13 Å.", "In HSE06 some of the charge is in a band at a charge of 0, so that state is left out.", "At a charge of +2 a carrier has a wide orbital, which in so small a cell gains up to 0.08 eV too much by exchange with itself, so it may be bound that much less.", "Where Zr has a partly filled d or f shell, its levels are less sure, since its structures and spins come from semilocal functionals, and a hybrid too can misplace such a shell. That near the valence-band top, and at so high a charge, (+2/+1) may not lie in the gap at all, given the error of the correction for the cell's size. At a charge of −1 the extra electrons spread widely from each of the search's usual starting structures that settled in PBEsol, whose conduction band lies too low. So four distorted starting structures were relaxed again at a k-point where that band lies 0.46 eV higher. None gave a settled structure with those electrons localised in the gap. A DX centre isn't ruled out.", "These further numbers aren't settled. A state at a charge of 0 isn't counted, since some of the charge is in a band. If it is counted, then by HSE06's own states, at +2, +1 and 0, (+1/0) lies 0.02 eV below the conduction-band bottom. The energy of so spread an electron depends on the cell. At its one k-point, the perfect crystal's lowest empty level lies 0.17 eV above the conduction-band bottom, and the electron gains up to 0.08 eV by exchange with itself."]}, "run_times": {"this_property": ["Our DFT code, r²SCAN single point, 2 runs (20 atoms): 63 s (18 k-points) and 72 s (84 k-points) on 4 vCPUs (Intel Xeon).", "Our DFT code, r²SCAN single point with band energies, 3 runs (20 atoms, 18 k-points): from 47 s (bands at 35 k-points) to 75 s (bands at 67 k-points) on 4 vCPUs (Intel Xeon), summing to 3.2 min.", "Our DFT code, r²SCAN single point with band energies (20 atoms, 48 k-points, bands at 4 k-points): 26 s on 16 vCPUs (Intel Xeon).", "Our DFT code, HSE06 single point with band energies (20 atoms, 15 k-points, bands at 3 k-points): 1.9 min on 32 vCPUs (Intel Xeon).", "Our DFT code, r²SCAN DFPT Γ-point phonons, permittivity and Born charges with their ground state (20 atoms, 36 k-points, 144-point k-mesh for the field's response in a reduced basis): 36 min on 16 vCPUs (Intel Xeon).", "Our DFT code, r²SCAN DFPT permittivity and Born charges with their ground state (20 atoms, 120 k-points, 384-point k-mesh for the field's response in a reduced basis): 20 min on 16 vCPUs (Intel Xeon).", "pydefect, finite-size charge corrections, 15 runs: 2 to 3 s each on 4 vCPUs (AMD EPYC), summing to 34 s.", "Its runs, timed or not, include those on the perfect crystal, and the semilocal search for the defect's structures."]}}